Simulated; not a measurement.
{"series": "Ions by the loss of X from Ga(OH)X2, in the gas", "what_changes": "the ligand X", "about": "These values are gathered from the members' own records, and the series may have further members that aren't given here. A pair of members is compared in the methods that have both. The methods disagree on it if two put it in opposite orders, each by more than any stated margin, and it's otherwise too close to tell if one is within that margin. Signs are counted likewise. A percentage is null where the mean size is within the margin. Agreement between methods doesn't show that they're right.", "quantities": [{"quantity": "the threshold at 0 K of dissociative attachment, with the electron on what is lost, in eV", "methods_and_checks": ["A threshold is the least energy that an electron has to bring for the parts at rest, with no barrier or resonance calculated, and a negative one means that the step gives out energy. Single points in PySCF, in a triple-zeta basis with diffuse functions (quadruple zeta for CCSD(T)), on ωB97X-D3(BJ) structures, with a shared spin–orbit shift and, unless the value is vertical, zero-point energy. A member may never have been made. Each ion has the lowest form that any start reached. Other isomers weren't searched for, and may lie lower. Thresholds of attachment aren't checked against measurements."], "members": [{"member": "e⁻ + GaH2(OH) → GaH(OH) + H⁻ (X = H)", "ωB97M-V": 2.57, "PBE0-D3(BJ)": 2.62, "r²SCAN-D4": 2.54, "B2GP-PLYP-D3(BJ)": 2.77, "CCSD(T)": 2.67}, {"member": "e⁻ + GaMe2(OH) → GaMe(OH) + CH3⁻ (X = Me)", "ωB97M-V": 3.13, "PBE0-D3(BJ)": 3.15, "r²SCAN-D4": 3.04, "B2GP-PLYP-D3(BJ)": 3.18, "CCSD(T)": 3.16}, {"member": "e⁻ + GaF2(OH) → GaF(OH) + F⁻ (X = F)", "ωB97M-V": 1.85, "PBE0-D3(BJ)": 1.83, "r²SCAN-D4": 1.84, "B2GP-PLYP-D3(BJ)": 1.89, "CCSD(T)": 2.0}, {"member": "e⁻ + GaCl2(OH) → GaCl(OH) + Cl⁻ (X = Cl)", "ωB97M-V": 0.6, "PBE0-D3(BJ)": 0.61, "r²SCAN-D4": 0.56, "B2GP-PLYP-D3(BJ)": 0.66, "CCSD(T)": 0.71}, {"member": "e⁻ + Ga(OH)(Me-amd)2 → Ga(OH)(Me-amd) + Me-amd⁻ (X = Me-amd, N,N'-dimethylacetamidinato)", "ωB97M-V": 2.02, "PBE0-D3(BJ)": 2.0, "r²SCAN-D4": 1.89, "B2GP-PLYP-D3(BJ)": 2.12}], "agreement": {"margin": 0.05, "all methods": {"on_each_member's_sign": {"agree": 5, "disagree": 0}, "on_each_pair's_order": {"agree": 9, "disagree": 0, "too_close_to_tell": 1}}, "PBE0-D3(BJ) against ωB97M-V": {"on_each_member's_sign": {"agree": 5, "disagree": 0}, "on_each_pair's_order": {"agree": 10, "disagree": 0}, "mean_difference": 0.008, "mean_absolute_difference_as_percent_of_the_mean_size": 1.2, "mean_absolute_difference_in_changes_between_members_as_percent_of_their_mean_size": 3.1}, "r²SCAN-D4 against ωB97M-V": {"on_each_member's_sign": {"agree": 5, "disagree": 0}, "on_each_pair's_order": {"agree": 9, "disagree": 0, "too_close_to_tell": 1}, "mean_difference": -0.06, "mean_absolute_difference_as_percent_of_the_mean_size": 2.9, "mean_absolute_difference_in_changes_between_members_as_percent_of_their_mean_size": 5.2}, "B2GP-PLYP-D3(BJ) against ωB97M-V": {"on_each_member's_sign": {"agree": 5, "disagree": 0}, "on_each_pair's_order": {"agree": 10, "disagree": 0}, "mean_difference": 0.09, "mean_absolute_difference_as_percent_of_the_mean_size": 4.4, "mean_absolute_difference_in_changes_between_members_as_percent_of_their_mean_size": 6.4}, "CCSD(T) against ωB97M-V": {"on_each_member's_sign": {"agree": 4, "disagree": 0}, "on_each_pair's_order": {"agree": 6, "disagree": 0}, "mean_difference": 0.0975, "mean_absolute_difference_as_percent_of_the_mean_size": 4.8, "mean_absolute_difference_in_changes_between_members_as_percent_of_their_mean_size": 4.5}}}, {"quantity": "the threshold at 0 K of dissociative ionisation, in eV", "methods_and_checks": ["A threshold is the least energy that an electron has to bring for the parts at rest, with no barrier or resonance calculated, and a negative one means that the step gives out energy. Single points in PySCF, in a triple-zeta basis with diffuse functions (quadruple zeta for CCSD(T)), on ωB97X-D3(BJ) structures, with a shared spin–orbit shift and, unless the value is vertical, zero-point energy. A member may never have been made. Each ion has the lowest form that any start reached. Other isomers weren't searched for, and may lie lower. The check that follows covers only the members that are marked as within it. On 16 measured thresholds of dissociative ionisation (of halomethanes, three hydrides and three carbonyls), ωB97M-V is off by a mean of 0.25 eV (2.1%), which passes the limit of 3% that was set beforehand, as do its trends."], "members": [{"member": "e⁻ + GaH2(OH) → GaH(OH)⁺ + H + 2 e⁻ (X = H)", "ωB97M-V": 10.58, "PBE0-D3(BJ)": 10.51, "r²SCAN-D4": 10.64, "B2GP-PLYP-D3(BJ)": 10.51, "CCSD(T)": 10.66}, {"member": "e⁻ + GaMe2(OH) → GaMe(OH)⁺ + CH3 + 2 e⁻ (X = Me)", "ωB97M-V": 9.87, "PBE0-D3(BJ)": 9.8, "r²SCAN-D4": 9.74, "B2GP-PLYP-D3(BJ)": 9.81, "CCSD(T)": 9.96}, {"member": "e⁻ + GaF2(OH) → GaF(OH)⁺ + F + 2 e⁻ (X = F)", "ωB97M-V": 13.66, "PBE0-D3(BJ)": 13.57, "r²SCAN-D4": 13.74, "B2GP-PLYP-D3(BJ)": 13.69, "CCSD(T)": 13.81}, {"member": "e⁻ + GaCl2(OH) → GaCl(OH)⁺ + Cl + 2 e⁻ (X = Cl)", "ωB97M-V": 12.14, "PBE0-D3(BJ)": 12.13, "r²SCAN-D4": 12.24, "B2GP-PLYP-D3(BJ)": 12.11, "CCSD(T)": 12.19}, {"member": "e⁻ + Ga(OH)(Me-amd)2 → Ga(OH)(Me-amd)⁺ + Me-amd + 2 e⁻ (X = Me-amd, N,N'-dimethylacetamidinato)", "ωB97M-V": 9.42, "PBE0-D3(BJ)": 9.32, "r²SCAN-D4": 9.32, "B2GP-PLYP-D3(BJ)": 9.59}], "agreement": {"margin": 0.05, "all methods": {"on_each_member's_sign": {"agree": 5, "disagree": 0}, "on_each_pair's_order": {"agree": 10, "disagree": 0}}, "PBE0-D3(BJ) against ωB97M-V": {"on_each_member's_sign": {"agree": 5, "disagree": 0}, "on_each_pair's_order": {"agree": 10, "disagree": 0}, "mean_difference": -0.068, "mean_absolute_difference_as_percent_of_the_mean_size": 0.6, "mean_absolute_difference_in_changes_between_members_as_percent_of_their_mean_size": 1.9}, "r²SCAN-D4 against ωB97M-V": {"on_each_member's_sign": {"agree": 5, "disagree": 0}, "on_each_pair's_order": {"agree": 10, "disagree": 0}, "mean_difference": 0.002, "mean_absolute_difference_as_percent_of_the_mean_size": 0.8, "mean_absolute_difference_in_changes_between_members_as_percent_of_their_mean_size": 6.0}, "B2GP-PLYP-D3(BJ) against ωB97M-V": {"on_each_member's_sign": {"agree": 5, "disagree": 0}, "on_each_pair's_order": {"agree": 10, "disagree": 0}, "mean_difference": 0.008, "mean_absolute_difference_as_percent_of_the_mean_size": 0.6, "mean_absolute_difference_in_changes_between_members_as_percent_of_their_mean_size": 5.3}, "CCSD(T) against ωB97M-V": {"on_each_member's_sign": {"agree": 4, "disagree": 0}, "on_each_pair's_order": {"agree": 6, "disagree": 0}, "mean_difference": 0.0925, "mean_absolute_difference_as_percent_of_the_mean_size": 0.8, "mean_absolute_difference_in_changes_between_members_as_percent_of_their_mean_size": 2.4}}}, {"quantity": "the threshold at 0 K of dissociative attachment, with the electron on what remains, in eV", "methods_and_checks": ["A threshold is the least energy that an electron has to bring for the parts at rest, with no barrier or resonance calculated, and a negative one means that the step gives out energy. Single points in PySCF, in a triple-zeta basis with diffuse functions (quadruple zeta for CCSD(T)), on ωB97X-D3(BJ) structures, with a shared spin–orbit shift and, unless the value is vertical, zero-point energy. A member may never have been made. Each ion has the lowest form that any start reached. Other isomers weren't searched for, and may lie lower. Thresholds of attachment aren't checked against measurements."], "members": [{"member": "e⁻ + GaH2(OH) → GaH(OH)⁻ + H (X = H)", "ωB97M-V": 1.9, "PBE0-D3(BJ)": 1.87, "r²SCAN-D4": 1.92, "B2GP-PLYP-D3(BJ)": 1.95, "CCSD(T)": 1.95}, {"member": "e⁻ + GaMe2(OH) → GaMe(OH)⁻ + CH3 (X = Me)", "ωB97M-V": 1.82, "PBE0-D3(BJ)": 1.83, "r²SCAN-D4": 1.67, "B2GP-PLYP-D3(BJ)": 1.83, "CCSD(T)": 1.81}, {"member": "e⁻ + GaF2(OH) → GaF(OH)⁻ + F (X = F)", "ωB97M-V": 2.65, "PBE0-D3(BJ)": 2.67, "r²SCAN-D4": 2.76, "B2GP-PLYP-D3(BJ)": 2.8, "CCSD(T)": 2.83}, {"member": "e⁻ + GaCl2(OH) → GaCl(OH)⁻ + Cl (X = Cl)", "ωB97M-V": 1.46, "PBE0-D3(BJ)": 1.55, "r²SCAN-D4": 1.59, "B2GP-PLYP-D3(BJ)": 1.54, "CCSD(T)": 1.53}, {"member": "e⁻ + Ga(OH)(Me-amd)2 → Ga(OH)(Me-amd)⁻ + Me-amd (X = Me-amd, N,N'-dimethylacetamidinato)", "ωB97M-V": 2.36, "PBE0-D3(BJ)": 2.37, "r²SCAN-D4": 2.26, "B2GP-PLYP-D3(BJ)": 2.66}], "agreement": {"margin": 0.05, "all methods": {"on_each_member's_sign": {"agree": 5, "disagree": 0}, "on_each_pair's_order": {"agree": 9, "disagree": 0, "too_close_to_tell": 1}}, "PBE0-D3(BJ) against ωB97M-V": {"on_each_member's_sign": {"agree": 5, "disagree": 0}, "on_each_pair's_order": {"agree": 9, "disagree": 0, "too_close_to_tell": 1}, "mean_difference": 0.02, "mean_absolute_difference_as_percent_of_the_mean_size": 1.6, "mean_absolute_difference_in_changes_between_members_as_percent_of_their_mean_size": 8.6}, "r²SCAN-D4 against ωB97M-V": {"on_each_member's_sign": {"agree": 5, "disagree": 0}, "on_each_pair's_order": {"agree": 10, "disagree": 0}, "mean_difference": 0.002, "mean_absolute_difference_as_percent_of_the_mean_size": 5.0, "mean_absolute_difference_in_changes_between_members_as_percent_of_their_mean_size": 26.4}, "B2GP-PLYP-D3(BJ) against ωB97M-V": {"on_each_member's_sign": {"agree": 5, "disagree": 0}, "on_each_pair's_order": {"agree": 10, "disagree": 0}, "mean_difference": 0.118, "mean_absolute_difference_as_percent_of_the_mean_size": 5.8, "mean_absolute_difference_in_changes_between_members_as_percent_of_their_mean_size": 23.3}, "CCSD(T) against ωB97M-V": {"on_each_member's_sign": {"agree": 4, "disagree": 0}, "on_each_pair's_order": {"agree": 6, "disagree": 0}, "mean_difference": 0.0725, "mean_absolute_difference_as_percent_of_the_mean_size": 4.0, "mean_absolute_difference_in_changes_between_members_as_percent_of_their_mean_size": 16.2}}}]}